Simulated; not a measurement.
{"material": "amorphous SiO₂/largely crystalline HfO₂ with an oxide layer of 50% Gd and 50% Zr", "family": "dipole layers between amorphous silica and largely crystalline hafnia", "design": {"dopant": "Gd", "codopant": "Zr", "share": 50}, "added_cations_1e14_per_cm2": {"Gd": 3.63, "Zr": 3.63}, "method": "Learned potentials made this structure. NEP89 quenched the two films, and PET-MAD relaxed them, and then, with every mass set to 25 u, melted the middle of the stack at 5000 K, held it at 3200 K for 4.5 ps, cooled it to 1400 K in 9 ps and then to 100 K, and relaxed it. r²SCAN in VASP at 420 eV (PAW, Γ point, dipole correction) then relaxed it for up to 12 steps, towards 0.12 eV/Å. Atoms tagged 0 stayed where the potentials put them, and those tagged 2 moved as one body. A threshold shift is the vacuum step of a blank, which is the same stack with a layer of HfO₂, less this stack's. The learned potential is poor for open 4f shells, so it melted Y in place of Gd, and only the DFT relaxation tells the two apart. There Gd is trivalent, with its 4f electrons held in the core, so their levels are left out of the gap. Our DFT code has no PAW file of Eu, Gd or Yb with 4f in the core, so VASP calculated these cells. The undoped ones are our DFT code's.", "check_against_measurements": "This method missed its check: for six elements, differences between mean shifts were 0.32 V off, where 0.25 was allowed and predicting no change gives 0.44. That supports a large change's direction, and not its size. The other quantities are unchecked. Measured with Gd alone, in other stacks: about −0.35 V from a cap of unknown dose, though +0.11 V without the gate's silicon overlayer (Caraveo-Frescas et al., Applied Physics Letters, 2012). No measured shift was compared for Zr.", "limits": "There is no silicon channel, gate metal or fixed charge, and the layer was put at the interface by hand. The potentials have no explicit long-range electrostatics. PET-MAD's energies favour large dipoles more than r²SCAN's do, so it probably exaggerates differences between layers. The slab's free faces can set its gap. The melt's height is fixed by an assumed volume for each oxide, which the added thickness mostly repeats.", "note": "This is one small glass. Its step scatters from glass to glass by 0.6 to 1.2 V, depending on the layer, so only the mean of many is a prediction. A state's shares are of its weight inside VASP's PAW spheres, and another division would give other shares.", "zero_of_the_shifts": "The blank only adds HfO₂ to HfO₂, which should shift nothing, yet its vacuum step lies 0.26 ± 0.05 V from that of the stack with no layer, for an unknown cause. So the zero of these shifts is unsure by about that much, and those from the blank were mostly more negative than the measured ones. This layer's mean shift is negative from the blank and positive from the stack with no layer, so the calculation doesn't show which way it moves a threshold.", "threshold_shift_of_all_cells_V": {"mean": -0.202, "standard_error": 0.063, "cells": 128, "mean_from_the_stack_with_no_layer": 0.063}, "r2SCAN": {"vacuum_step_hafnia_less_silica_eV": -0.862, "slab_gap_eV": 4.006, "highest_filled_state_shares": {"O": 0.94, "Si": 0.0, "Hf": 0.06, "Zr": 0.0, "Gd": 0.0}, "lowest_empty_state_shares": {"O": 0.26, "Si": 0.0, "Hf": 0.68, "Zr": 0.05, "Gd": 0.01}, "threshold_shift_V": -0.638, "largest_force_left_eV_per_angstrom": 0.161, "dopants": {"Gd": {"effective_coordination_number": 6.29, "oxygen_bond_angstrom": 2.363, "share_of_its_oxygens_on_Si": 0.5, "share_of_its_oxygens_on_Hf": 0.59}, "Zr": {"effective_coordination_number": 5.27, "oxygen_bond_angstrom": 2.083, "share_of_its_oxygens_on_Si": 0.24, "share_of_its_oxygens_on_Hf": 0.76}}, "Si_O_Si_bridges": 39, "oxygens_on_one_Si": 18, "O_O_bonds": 0}, "structure_from_the_learned_potentials": {"cell_angstrom": [10.5, 10.5, 29.0], "elements": "O Si O O O O Si O O O Si O O O Si O O Si O Si O Si O O O Si O Si Si O Si Si O O O O Si O O O O O Si O O O O O Si Si Si Si O O O O O O O O Si O O Si Si Si O O Si O Si O O Hf O Hf Hf Hf Hf O Hf O Hf Hf O O Hf O Hf O Hf O Hf O O Hf O O O Hf O Hf O O O O O O O O O O Hf O O O O O O O O O O O Hf Hf Hf O Hf O O Hf O O O O Hf O Hf O Hf O O O Zr Zr O O Gd O Zr Gd O Gd O O O Zr O O Gd O O O O O", "tags": "0101000010011010010001010111010000100011110111101101010110111110100100111122112212211212121122221111122122211221212221111222122111121211122221211111111111111111111111", "positions_angstrom": [[2.121, 7.28, 5.104], [7.045, 8.969, 9.612], [10.264, 1.556, 7.839], [2.776, 2.347, 11.909], [2.691, 8.242, 7.594], [8.355, 8.876, 6.659], [4.831, 10.38, 5.988], [0.05, 10.174, 5.878], [3.35, 0.742, 9.785], [6.27, 8.581, 8.227], [0.687, 0.964, 6.616], [3.114, 8.774, 13.893], [9.742, 3.576, 9.432], [10.127, 7.461, 5.475], [2.13, 6.557, 11.036], [0.096, 8.623, 7.891], [5.405, 4.219, 6.254], [4.721, 5.501, 9.961], [1.073, 3.748, 7.444], [0.381, 2.865, 8.598], [3.674, 9.359, 5.41], [8.847, 3.453, 10.768], [3.021, 3.514, 5.581], [7.463, 7.58, 10.371], [0.8, 4.905, 5.12], [3.134, 4.86, 15.589], [4.492, 3.9, 12.882], [3.42, 3.816, 11.667], [0.868, 6.426, 5.688], [4.08, 4.03, 10.22], [1.425, 3.586, 5.869], [3.498, 0.993, 8.21], [4.831, 1.484, 5.514], [4.603, 10.494, 7.58], [7.944, 0.068, 12.317], [6.742, 6.724, 6.497], [9.913, 8.779, 6.429], [4.023, 2.496, 7.813], [1.401, 2.349, 9.744], [0.864, 3.593, 17.838], [1.458, 0.222, 11.62], [9.557, 3.335, 12.227], [6.857, 8.356, 6.741], [3.636, 6.632, 10.392], [4.796, 6.707, 13.311], [7.889, 2.081, 10.601], [5.865, 5.626, 11.084], [1.055, 6.288, 7.307], [4.569, 8.06, 14.149], [7.391, 6.178, 11.185], [1.317, 7.613, 8.197], [2.156, 1.318, 10.735], [0.813, 2.128, 5.466], [1.519, 7.284, 12.316], [2.126, 0.716, 7.358], [3.672, 1.041, 14.947], [8.188, 4.921, 10.584], [6.137, 9.443, 5.745], [2.14, 4.919, 11.651], [1.278, 7.078, 9.74], [6.711, 10.316, 13.436], [1.832, 0.504, 16.71], [5.835, 8.999, 13.649], [5.452, 5.758, 6.867], [7.638, 0.476, 10.744], [3.242, 7.932, 6.076], [4.287, 6.706, 6.261], [6.206, 10.128, 10.479], [4.372, 2.923, 6.27], [5.309, 5.519, 8.474], [1.593, 9.455, 17.188], [8.378, 9.988, 9.636], [3.022, 5.385, 17.101], [6.111, 5.306, 13.71], [2.512, 3.479, 21.875], [4.262, 4.893, 22.361], [1.361, 7.582, 14.328], [9.508, 4.115, 19.181], [4.262, 10.14, 22.374], [6.017, 6.005, 22.08], [6.3, 9.325, 19.131], [9.511, 3.475, 21.879], [0.762, 4.89, 22.361], [1.833, 8.211, 19.99], [5.789, 1.092, 13.179], [2.512, 0.753, 22.078], [9.2, 7.684, 18.386], [4.261, 8.766, 23.846], [4.96, 2.405, 14.394], [7.758, 3.518, 23.833], [4.035, 7.464, 17.574], [2.456, 5.843, 14.515], [9.513, 2.224, 23.462], [2.511, 8.727, 21.891], [4.259, 3.521, 23.831], [0.763, 10.139, 22.374], [0.067, 7.563, 19.774], [7.452, 7.499, 19.29], [7.754, 10.28, 20.318], [9.07, 5.58, 15.958], [0.608, 1.938, 14.128], [7.764, 4.891, 22.364], [0.762, 6.325, 23.891], [7.884, 4.984, 20.188], [4.263, 1.082, 23.891], [6.009, 3.481, 21.877], [6.01, 8.728, 21.891], [2.678, 9.247, 18.426], [4.627, 7.577, 15.687], [0.763, 1.081, 23.892], [0.765, 3.519, 23.831], [8.93, 7.684, 16.315], [2.513, 7.472, 23.47], [0.048, 9.414, 17.722], [7.768, 6.325, 23.894], [9.512, 0.748, 22.083], [6.014, 0.753, 22.08], [8.266, 4.036, 17.276], [4.977, 7.747, 19.482], [0.774, 10.111, 20.267], [5.569, 2.234, 16.38], [9.514, 6.003, 22.076], [9.51, 8.724, 21.889], [4.262, 6.326, 23.89], [6.091, 5.92, 19.653], [7.761, 10.138, 22.376], [6.013, 2.229, 23.461], [9.743, 5.83, 17.898], [2.388, 4.552, 18.949], [4.336, 4.778, 20.238], [7.134, 5.63, 15.456], [2.513, 2.229, 23.46], [5.184, 9.365, 17.465], [2.511, 6.005, 22.075], [5.189, 0.674, 19.437], [0.744, 4.689, 20.149], [5.039, 2.638, 19.977], [7.763, 1.08, 23.896], [9.514, 7.471, 23.47], [0.763, 8.766, 23.846], [6.014, 7.474, 23.472], [5.552, 5.881, 17.756], [7.758, 8.765, 23.847], [6.889, 3.345, 14.224], [6.341, 4.102, 16.84], [0.682, 2.363, 16.245], [7.686, 0.01, 14.74], [9.853, 3.784, 15.221], [1.968, 0.275, 13.73], [9.428, 2.108, 19.184], [9.497, 0.231, 19.472], [4.139, 0.815, 17.277], [0.274, 9.347, 14.689], [8.764, 2.114, 14.097], [3.467, 2.748, 18.742], [8.17, 9.684, 17.961], [9.551, 1.189, 16.176], [9.106, 9.705, 15.951], [4.718, 4.503, 15.311], [10.376, 6.192, 14.474], [0.77, 4.288, 13.579], [2.274, 3.501, 15.316], [6.218, 3.554, 18.833], [2.636, 6.637, 19.091], [7.642, 6.208, 12.768], [2.015, 8.13, 16.349]]}, "structure_after_r2SCAN": {"cell_angstrom": [10.5, 10.5, 29.0], "elements": "O Si O O O O Si O O O Si O O O Si O O Si O Si O Si O O O Si O Si Si O Si Si O O O O Si O O O O O Si O O O O O Si Si Si Si O O O O O O O O Si O O Si Si Si O O Si O Si O O Hf O Hf Hf Hf Hf O Hf O Hf Hf O O Hf O Hf O Hf O Hf O O Hf O O O Hf O Hf O O O O O O O O O O Hf O O O O O O O O O O O Hf Hf Hf O Hf O O Hf O O O O Hf O Hf O Hf O O O Zr Zr O O Gd O Zr Gd O Gd O O O Zr O O Gd O O O O O", "tags": "0101000010011010010001010111010000100011110111101101010110111110100100111122112212211212121122221111122122211221212221111222122111121211122221211111111111111111111111", "positions_angstrom": [[2.121, 7.28, 5.104], [6.996, 9.183, 9.557], [10.264, 1.556, 7.839], [2.84, 2.458, 11.889], [2.691, 8.242, 7.594], [8.355, 8.876, 6.659], [4.831, 10.38, 5.988], [0.05, 10.174, 5.878], [3.306, 0.77, 9.789], [6.27, 8.581, 8.227], [0.687, 0.964, 6.616], [2.936, 9.282, 13.652], [9.747, 3.673, 9.356], [10.127, 7.461, 5.475], [2.081, 6.674, 11.021], [0.096, 8.623, 7.891], [5.405, 4.219, 6.254], [4.7, 5.625, 9.955], [1.073, 3.748, 7.444], [0.381, 2.865, 8.598], [3.674, 9.359, 5.41], [8.712, 3.722, 10.584], [3.021, 3.514, 5.581], [7.434, 7.867, 10.409], [0.8, 4.905, 5.12], [3.001, 5.478, 15.556], [4.34, 4.309, 12.894], [3.351, 3.979, 11.666], [0.868, 6.426, 5.688], [4.086, 4.154, 10.25], [1.425, 3.586, 5.869], [3.498, 0.993, 8.21], [4.831, 1.484, 5.514], [4.603, 10.494, 7.58], [7.784, 0.442, 12.135], [6.742, 6.724, 6.497], [9.913, 8.779, 6.429], [4.023, 2.496, 7.813], [1.422, 2.452, 9.746], [0.694, 4.438, 17.741], [1.341, 0.452, 11.674], [9.288, 3.735, 12.097], [6.857, 8.356, 6.741], [3.585, 6.741, 10.363], [4.799, 7.317, 13.23], [7.73, 2.377, 10.361], [5.829, 5.878, 11.084], [1.055, 6.288, 7.307], [4.43, 8.695, 13.995], [7.381, 6.397, 11.074], [1.317, 7.613, 8.197], [2.154, 1.417, 10.744], [0.813, 2.128, 5.466], [1.381, 7.377, 12.275], [2.126, 0.716, 7.358], [3.68, 1.525, 14.898], [8.093, 5.202, 10.258], [6.137, 9.443, 5.745], [2.052, 5.041, 11.583], [1.218, 7.126, 9.728], [6.612, 10.92, 13.304], [1.611, 1.205, 16.459], [5.589, 9.721, 13.447], [5.452, 5.758, 6.867], [7.517, 0.774, 10.554], [3.242, 7.932, 6.076], [4.287, 6.706, 6.261], [6.103, 10.398, 10.278], [4.372, 2.923, 6.27], [5.309, 5.519, 8.474], [1.423, 10.151, 16.964], [8.306, 10.231, 9.526], [2.953, 6.08, 17.041], [6.014, 5.851, 13.636], [2.313, 4.538, 21.651], [4.064, 5.952, 22.137], [1.249, 8.193, 14.209], [9.335, 4.943, 19.115], [4.063, 11.199, 22.15], [5.818, 7.064, 21.856], [6.082, 10.114, 19.145], [9.312, 4.534, 21.655], [0.563, 5.95, 22.137], [1.67, 9.115, 19.811], [5.923, 1.86, 13.155], [2.313, 1.812, 21.854], [8.999, 8.447, 18.367], [4.062, 9.825, 23.622], [4.879, 2.974, 14.448], [7.56, 4.577, 23.61], [3.904, 8.234, 17.44], [2.307, 6.462, 14.5], [9.314, 3.283, 23.239], [2.313, 9.786, 21.667], [4.06, 4.58, 23.608], [0.564, 11.198, 22.15], [-0.095, 8.46, 19.712], [7.243, 8.36, 19.288], [7.5, 11.299, 20.121], [8.886, 6.326, 15.925], [0.443, 2.67, 14.068], [7.565, 5.95, 22.14], [0.563, 7.384, 23.668], [7.69, 5.872, 20.008], [4.064, 2.141, 23.667], [5.811, 4.54, 21.653], [5.811, 9.787, 21.667], [2.519, 10.076, 18.211], [4.503, 8.371, 15.565], [0.564, 2.14, 23.669], [0.566, 4.578, 23.608], [8.665, 8.377, 16.289], [2.314, 8.531, 23.246], [-0.082, 10.049, 17.561], [7.569, 7.384, 23.67], [9.313, 1.807, 21.859], [5.816, 1.812, 21.856], [8.092, 4.838, 17.242], [4.752, 8.514, 19.388], [0.62, 11.045, 20.051], [5.342, 2.934, 16.44], [9.315, 7.062, 21.852], [9.312, 9.783, 21.665], [4.064, 7.385, 23.666], [5.892, 6.753, 19.495], [7.562, 11.197, 22.152], [5.814, 3.288, 23.237], [9.583, 6.628, 17.847], [2.196, 5.409, 18.863], [4.124, 5.685, 20.049], [6.981, 6.36, 15.325], [2.314, 3.288, 23.236], [5.069, 10.137, 17.448], [2.312, 7.064, 21.852], [4.777, 1.405, 19.533], [0.539, 5.639, 20.006], [4.79, 3.467, 19.916], [7.564, 2.139, 23.672], [9.315, 8.53, 23.246], [0.564, 9.825, 23.622], [5.815, 8.533, 23.248], [5.433, 6.686, 17.604], [7.559, 9.824, 23.624], [6.739, 3.993, 14.458], [6.18, 4.816, 16.75], [0.431, 3.132, 16.212], [7.597, 0.551, 14.599], [9.654, 4.488, 15.182], [1.828, 0.952, 13.784], [9.329, 2.942, 18.989], [9.305, 1.062, 19.281], [3.866, 1.526, 17.325], [0.15, 9.946, 14.634], [8.555, 2.732, 14.037], [3.228, 3.566, 18.72], [8.053, 10.407, 17.902], [9.359, 1.856, 16.118], [8.966, 10.338, 15.877], [4.571, 5.144, 15.226], [10.224, 6.898, 14.487], [0.566, 5.007, 13.508], [2.154, 4.1, 15.331], [5.994, 4.295, 18.748], [2.395, 7.512, 18.878], [7.701, 6.356, 12.645], [1.927, 8.813, 16.186]]}, "run_times": ["melt and quench of 2 cells with the learned potential PET-MAD, 64 runs (166 atoms): 2,068 to 4,930 s each on 4 vCPUs (AMD EPYC, Intel Xeon).", "r²SCAN relaxation in VASP, 128 runs (166 atoms): 1,004 to 11,550 s each on 16 vCPUs (AMD EPYC, Intel Xeon).", "HSE06 single point in VASP, 4 runs (166 atoms): 1,607 to 2,056 s each on 16 vCPUs (AMD EPYC, Intel Xeon)."]}